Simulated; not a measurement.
{"formula": "Tl2AgU2S6", "space_group": "C2/m", "property": "Bader charges", "method": {"name": "r²SCAN+rVV10, with Bader's analysis of the density", "program": "our DFT code", "known_error": "In our tests on over 100 crystals, our DFT code's and VASP's mean charges of an element differed by 0.01 e in the median, and by about 0.3 e at most, in perchlorates, where our DFT code's match a calculation with all the electrons."}, "notes": ["A Bader charge is not an oxidation state: in a salt it's usually smaller, and in an alloy it also counts how the atoms share the space.", "Our own script averages the atoms' charges, and gives any maximum of the density on a bond between two like atoms of a non-metal or metalloid to those atoms.", "Electrons between the atoms, as in an electride, count as an atom's unless the density has a maximum there.", "The values leave out spin–orbit coupling.", "The remaining notes are on the crystal's structure and ground state.", "A partly filled 5f shell has several states in r²SCAN, and a calculation can end in one that is up to 0.1 eV per atom above the lowest, with another gap and another ranking of the magnetic orders.", "The ground state's moments on uranium are the spins alone, without the orbital moments that spin–orbit coupling brings. The real moments on uranium, and their order, may be quite different, or they may vanish.", "r²SCAN puts the filled 5f levels of uranium too high and the empty ones too low, which can close a gap, and then makes its magnetic order unreliable.", "r²SCAN+rVV10 can give a metal moments that are too large, or that the real one lacks, and can choose the wrong order."], "caution": "The crystal's structure or ground state is in some doubt; see the notes after the results.", "values": {"mean_charges_e": {"Tl": 0.64, "Ag": 0.5, "U": 2.14, "S": -1.01}, "mean_basin_volumes_Å3": {"Tl": 30.8, "Ag": 20.3, "U": 18.8, "S": 28.9}}, "structure": {"cell": {"a": 6.754, "b": 11.989, "c": 7.702, "beta": 105.14}, "sites": [["Tl", "4g", 0, 0.1544, 0], ["Ag", "2c", 0, 0, 0.5], ["U", "4h", 0, 0.3345, 0.5], ["S", "4i", 0.2829, 0, 0.3103], ["S", "8j", 0.2399, 0.1837, 0.7044]], "relaxed_in": "r²SCAN+rVV10", "starting_structure": "a calculated one from the Alexandria database"}, "ground_state": {"method": "r²SCAN+rVV10", "program": "our DFT code", "energy_above_hull_meV_per_atom": 30, "magnetic_order": "ferromagnetic", "kind_of_order_is_decided_in_this_method": false}, "notes_on_the_results": {"notes": ["The basins leave out 3% of the cell, where the density is under 0.001 electrons per bohr³.", "The remaining notes are on the crystal's structure and ground state.", "The magnetic order is undecided, since the lowest states are too close to rank with confidence.", "The ground state's bands, in r²SCAN+rVV10, touch or overlap only slightly, and that functional can close a real gap.", "The ground state leaves out spin–orbit coupling, which would change its few states at the Fermi level."]}, "run_times": {"this_property": ["Our DFT code, r²SCAN+rVV10 single point with Bader charges (11 atoms, 360 k-points, spin-polarised): 3.6 min on 16 vCPUs (Intel Xeon)."]}}